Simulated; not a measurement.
{"formula": "FeNiPt2", "space_group": "P4/mmm", "property": "magnetic moments under pressure", "method": {"name": "r²SCAN, from cells of slightly less and more volume with the shape and atoms relaxed, at 0 K", "program": "dft", "known_error": "In our tests of r²SCAN on three strongly magnetic metals, the net moment's fall with pressure was within 12% of the measured one in two of them, but three times too small in YFe₂, and in 29 crystals whose d ln m/d ln V was 1 or more, another meta-GGA found no magnetic order in half, and typically differed by a factor of two in the rest."}, "notes": ["The values leave out spin–orbit coupling.", "The remaining notes are on the crystal's structure and ground state.", "r²SCAN can give a metal moments that are too large, or that the real one lacks, and can choose the wrong order."], "values": {"log_moment_slope_with_log_volume": 0.37, "hydrostatic_bulk_modulus_GPa": 231}, "structure": {"cell": {"a": 3.855, "c": 3.641}, "sites": [["Fe", "1a", 0, 0, 0], ["Ni", "1c", 0.5, 0.5, 0], ["Pt", "2e", 0, 0.5, 0.5]], "relaxed_in": "r²SCAN", "starting_structure": "a calculated one from the Materials Project"}, "ground_state": {"method": "r²SCAN", "program": "dft", "energy_above_hull_meV_per_atom": 0, "magnetic_order": "ferromagnetic"}, "notes_on_the_results": {"notes": ["With 2% less and more volume (steps of 0.02 in ln V), and the shape and atoms relaxed, in the same magnetic order, the pressure changes by +4.85 and −4.38 GPa, which is a bulk modulus of 231 GPa. Each 1% of volume changes a by 0.31% and c by 0.39%.", "The integral of the spin density's size, which is 1.41 μB per atom, changes by −0.73% when squeezed and by +0.76% when stretched, so d ln m/d ln V is 0.37. The net moment changes by −0.029 and +0.031 μB per formula unit."]}, "run_times": {"this_property": ["r²SCAN relaxation in a fixed cell, 7 runs (4 atoms, 3,744 k-points, spin-polarised, 1 step): 24 to 95 s each on 16 vCPUs, summing to 5.1 min."]}}